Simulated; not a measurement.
{"formula": "Ag2W2O7", "space_group": "P-1", "property": "point defect", "of": {"defect": "O vacancy", "site": ["O", "2i", 0.1654, 0.5052, 0.6983]}, "method": {"name": "r²SCAN supercell at one k-point, searched from several starting structures in PBEsol, corrected for its size, and set against HSE06's band edges", "program": "VASP 6.6.1, with our DFT code for the band edges and the permittivity, and pydefect 0.10.1 for the correction", "known_error": "Seven anion vacancies' levels were 0.6 eV from measured ones on average; formation energies were 0.5 eV off for Schottky and Frenkel pairs, nearly all in halides, and a like calculation of neutral oxygen vacancies was 0.8 eV off."}, "notes": ["In such a compound of W, HSE06's gap may be too wide as well as too narrow, and the levels' depths err with it. The edges' error also passes into the formation energies of charged states, and of those with a shallow or localised carrier.", "The remaining notes are on the crystal's structure and ground state.", "r²SCAN puts Cu's and Ag's filled d levels too high, so such a compound's gap is typically 0.8 to 1.5 eV too narrow, and can close."], "caution": "Some of these results are doubtful; see the notes after them.", "values": {"host_band_gap_eV": 2.86, "stable_charges": [2, 0], "further_charges_may_be_stable": true, "transition_levels": [{"charges": "+2/0", "above_valence_band_eV": 1.91, "below_conduction_band_eV": 0.94}], "formation_energy_with_fermi_level_at_valence_band_top_eV": {"+2": -0.37, "+1": 1.66, "0": 3.46}, "formation_energy_with_fermi_level_in_mid_gap_eV": 2.49, "growth_for_these_energies": {"chemical_potentials_from_elements_at_0_K_eV": {"O": -0.7}, "in_equilibrium_with": ["elemental Ag", "solid WO₃ from the Materials Project"]}, "capture_of_a_carrier": {"charge_before": 0, "captures": "hole", "zero_phonon_line_eV": 1.8, "relaxation_energy_eV": 0.66, "mean_phonon_energy_meV": 46, "huang_rhys_factor": 14.5, "classical_barrier_to_nonradiative_capture_eV": 0.49, "emission_peak_if_radiative_eV": 1.14, "emission_width_at_300_K_eV": 0.49}}, "structure": {"cell": {"a": 6.014, "b": 7.084, "c": 7.605, "alpha": 72.55, "beta": 85.53, "gamma": 76.52}, "sites": [["Ag", "2i", 0.2212, 0.2132, 0.2452], ["Ag", "2i", 0.2237, 0.835, 0.539], ["W", "2i", 0.2321, 0.2465, 0.7239], ["W", "2i", 0.2254, 0.7906, 0.046], ["O", "2i", 0.0733, 0.7865, 0.2954], ["O", "2i", 0.1075, 0.1426, 1.0018], ["O", "2i", 0.1654, 0.5052, 0.6983], ["O", "2i", 0.2771, 0.5361, 0.0686], ["O", "2i", 0.2987, 0.9016, 0.8046], ["O", "2i", 0.3424, 0.2271, 0.5051], ["O", "2i", 0.482, 0.816, 0.1536]], "relaxed_in": "r²SCAN", "starting_structure": "a measured one from the Crystallography Open Database"}, "ground_state": {"method": "r²SCAN", "program": "our DFT code", "energy_above_hull_meV_per_atom": 0, "magnetic_order": "none"}, "notes_on_the_results": {"notes": ["Charges from +2 to 0 were calculated, in a supercell of 88 atoms whose images lie 10.1 Å apart. There, at one mean-value k-point, away from Γ, VASP relaxed seven defect structures with PBEsol, and then, with r²SCAN, the best at each charge that the defect held. A relaxation stops, often at its first step in the second functional, once it is predicted to gain under 4 meV more in the first or 8 meV in the second, and that gain is counted. One that runs out of steps may have up to 50 meV left. The size correction (after Kumagai and Oba) uses a static permittivity of 10 to 21 by axis. Of three sites it is on the one that is lowest at a charge of +2, by 0.74 and 1.17 eV in PBEsol. Its other charges were started only there, and on another site its levels may differ. Of the seven sites that O has, only three were calculated.", "Aligned by the mean electrostatic potential, HSE06's valence-band top lies 0.75 eV below r²SCAN's, and its conduction-band bottom 0.37 eV above r²SCAN's, whose gap is 1.74 eV with the supercell's settings. These values leave out spin–orbit coupling, which narrows the ground state's gap by 0.03 eV. Unless it is said below, a deep level stays put while those edges move, so its depth changes by that edge's shift.", "The level (+2/0) takes more than one electron at once (negative U), and there the charge +1 lies 0.11 eV higher.", "At a charge of +2, its nearest W (at first 1.74 Å away) moves about 0.65 Å outwards. At a charge of 0, its nearest W (at first 1.74 Å away) moves about 0.65 Å outwards.", "By these energies the crystal can't form from O₂ at 1000 K and 1 bar (−1.10 eV for O), so the growth that needs the least of that gas is taken, whether or not it is the best.", "At a charge of 0 the defect can capture a hole from the valence-band top, which frees 1.80 eV. The atoms then move, by 4.5 amu^½ Å in mass-weighted distance, and give 0.66 eV to phonons, so the emission peaks at 1.14 eV. Of that relaxation, 0.18 eV is the correction for the cell's size, mostly for the ions' polarisation beyond it. The motion and its forces are only those within the cell. By the forces that set off that motion, the phonons' mean energy is 46 meV, and so the Huang–Rhys factor is 15. That makes the band 0.41 eV wide at half its height in the cold, and 0.49 eV at 300 K. The two states' parabolas cross 0.49 eV up, which is the classical barrier to capture without light. Any error in HSE06's gap passes into these energies. This capture is at the level (+1/0), 1.80 eV above the valence-band top and 1.05 eV below the conduction-band bottom. That isn't among the levels above, since the state at a charge of +1 misses being stable by 0.11 eV where it comes nearest. In that state, with one unpaired electron and 54% of the atoms' spin on one W, its nearest W (at first 1.74 Å away) moves about 0.6 Å outwards. Stiff modes rule the phonons' mean energy, so the Huang–Rhys factor is a lower bound. The hole is taken from its band's edge, though by this method it first traps itself in this crystal, by perhaps 0.21 eV, which would lower the zero-phonon line by as much. In our tests in GaN, this method's emission peaks were 0.15 to 0.9 eV too low.", "No run was made at a negative charge, since the search stops where PBEsol shows no level of the defect's own for more electrons, so such a state isn't ruled out.", "With the Fermi level less than 0.18 eV above the valence-band top its energy is below zero, so it would form until it had pushed the Fermi level back.", "The remaining notes are on the crystal's structure and ground state.", "The crystal's relaxation moved far from the starting structure."]}, "run_times": {"this_property": ["Our DFT code, r²SCAN single point (22 atoms, 36 k-points): 13 s on 4 vCPUs (Intel Xeon 6975P-C).", "Our DFT code, HSE06 single point with band energies (22 atoms, 36 k-points, bands at 1 k-point): 2.8 min on 16 vCPUs (AMD EPYC).", "Our DFT code, r²SCAN single point with band energies (22 atoms, 72 k-points, bands at 4 k-points): 19 s on 4 vCPUs (AMD EPYC 9R45).", "Our DFT code, r²SCAN DFPT Γ-point phonons, permittivity and Born charges with their ground state (22 atoms, 60 k-points, further k-points of its own for the field's response): 10 s on one H100 GPU.", "pydefect, finite-size charge corrections, 10 runs: 2 to 3 s each on 4 vCPUs, summing to 22 s.", "Its runs, timed or not, include those on the perfect crystal, and any on an element, but not those behind its hull of competing phases."]}}